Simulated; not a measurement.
{"formula": "La3ScP5", "space_group": "P6_3/mcm", "property": "optical response and colour of a metal", "method": {"name": "r²SCAN", "program": "dft", "known_error": "In our tests on 21 metals, its reflectance near 633 nm missed the measured one by 4 percentage points in the median, but by 19 to 28 in copper, TiN and AuAl₂, and in an earlier test by 38 in VN."}, "notes": ["The spectrum is that of independent particles, without local fields or spin–orbit coupling. The free electrons' damping isn't calculated, but taken as 0.1 eV. The transitions between bands are smeared by 0.1 eV, and their lifetimes, which would smooth peaks and dips, are left out.", "A reflectance is a flat surface's at normal incidence, and the colour is that of its mirror reflection in daylight. They and ε are means over polarisations. The film is free-standing and has that mean ε, and the sunlight is AM1.5G. The sphere is far smaller than the wavelength, and a value for a range is a mean over photon energy. The dip is the lowest clear local minimum from 390 to 750 nm, and its place is only rough.", "r²SCAN misplaces the f levels of La, so the transitions from or to them are unreliable.", "The lowest plasmon is taken as the first energy at which ε₁ rises through zero with an ε₂ under 2, or under 5 if that zero is sharp. The strongest peak of energy loss can lie far higher. Over 8 eV ε₁ often grazes zero, so the plasmon can be many eV wide, and another zero could have counted. Its energy hasn't been tested against measurement."], "values": {"unscreened_plasma_energy_of_free_electrons_eV": 3.96, "least_unscreened_plasma_energy_over_polarisations_eV": 2.47, "polarisation_of_plasmon_and_onset": "along c", "lowest_plasmon_eV": 15.01, "interband_onset_eV": null, "reflectance_percent": {"450 nm": 39, "550 nm": 41, "633 nm": 37, "650 nm": 37}, "permittivity_at_633_nm": {"ε1": 11, "ε2": 8.6}, "dip_in_reflectance": {"wavelength_nm": 480, "reflectance_percent": 36}, "interband_ε2": {"0.5 eV": 30, "0.75 eV": 11, "1 eV": 5.6, "1.25 eV": 6.0, "1.5 eV": 5.8, "2 eV": 9.4, "3 eV": 13, "5 eV": 11}, "colour_CIELAB": {"L*": 69, "a*": -2, "b*": 2, "C*": 3}, "sunlight_absorbed_by_an_opaque_piece_percent": 56, "daylight_through_a_10_nm_film_percent": 34, "width_of_hyperbolic_range_eV": 0.3, "absorption_of_a_small_sphere_in_water_um2_per_um3": {"400 to 700 nm": 12, "700 to 1350 nm": 8.0}, "mean_interband_ε2_from_800_to_2500_nm": 9.9}, "structure": {"cell": {"a": 8.839, "c": 5.909}, "sites": [["La", "6g", 0.3815, 0, 0.25], ["Sc", "2b", 0, 0, 0], ["P", "4d", "1/3", "2/3", 0], ["P", "6g", 0.7513, 0, 0.25]], "relaxed_in": "r²SCAN", "starting_structure": "a guess, made by putting other elements into another crystal's structure, and relaxing or resizing it with learned potentials"}, "ground_state": {"method": "r²SCAN", "program": "dft", "energy_above_hull_meV_per_atom": 167, "magnetic_order": "none"}, "notes_on_the_results": {"notes": ["The free electrons' plasma energy is 3.96 eV (2.5 across c and 5.9 along c). The plasmon is given for light polarised along c, where the crystal conducts best. That polarisation's ε₁ first rises through zero at 1.79 eV, but with an ε₂ of 7.6 that is too damped to count as a plasmon. The lowest zero that is sharp, or has little loss, is the plasmon at 15.01 eV. By axis, the lowest plasmons are: 0.97 eV across c and none under 8 eV (a zero at 1.79 eV is too damped) along c.", "Up to 8 eV, the mean ε₂ of the transitions between bands has local peaks of 13 at 2.3 eV and 14 at 3.6 eV. For light polarised along c, the ε₂ of the transitions between bands is already over 1 at 0.3 eV, the lowest energy that is looked at, so no onset is given. A clear window, in which it stays under 1 just above the plasmon, is looked for only where the plasmon lies under 5 eV.", "At 633 nm, depending on the polarisation, it reflects 40% across c and 31% along c, a contrast of 9 points.", "Between 0.5 and 5 eV, a small sphere of it in water absorbs with its most prominent peak at 0.92 eV, where its cross-section for each volume is 14 μm² per μm³ and ε is −2.4 + 4.6i for the polarisation that absorbs most. By 5 eV that cross-section has risen further, to 46. The sphere's plasmon needs ε₁ near −3.5 and a small ε₂.", "From 1.07 eV to 1.37 eV the crystal is hyperbolic: ε₁ is negative for one polarisation and positive for another, and in both larger in size than ε₂. The loss matters least at 1.19 eV, where ε is 7.4 + 5.1i across c and −15 + 9.5i along c. Its lower end is set by the positive ε₁, and just beyond it ε is 3.9 + 4.0i across c. Its upper end is set by the negative ε₁, and just beyond it ε is −7.9 + 8.0i along c."]}, "run_times": {"this_property": ["r²SCAN single point with independent-particle optics (18 atoms, 200 k-points, 267 bands, k·p interpolation between the k-points): 3.2 min on 4 vCPUs (AMD EPYC)."]}}